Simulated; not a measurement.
{"reaction": "[Mn(C₂H₃O₂)(H₂O)₄]⁺ + C₂H₃O₂⁻ ⇌ [Mn(C₂H₃O₂)₂(H₂O)₃] + H₂O", "what": "Binding of C₂H₃O₂⁻, to give Mn(II) with 2 × acetate, at a net charge of 0", "ligand": {"name": "acetate", "as_a_neutral_molecule": "C₂H₄O₂", "SMILES_without_its_movable_protons,_and_with_its_donors_numbered": "[O-:1]C(C)=[O:2]"}, "about": "An equilibrium in water at 25 °C and infinite dilution, of the sort that decides what wet etches, cleans and polishes dissolve and keep in solution. A complex here has one central atom, and is given in its lowest form found, with whatever number of bound waters that has. Ions and ligands are crossed to fill series, so many of these species would really precipitate, polymerise or react further, or form too slowly to be seen, and none of that is considered.", "series": ["Binding of C₂H₃O₂⁻, to give M(II) with 2 × acetate, at a net charge of 0", "Binding of L, with a charge of −1, to give Mn(II) with 2 × L, at a net charge of 0", "Binding of C₂H₃O₂⁻, to give Mn(II) with n × acetate, at a net charge of +2 − n"], "method": {"solvent": "There are two models of the water, both inside a continuum. The fuller one gives each solute 12 explicit outer waters, beyond any that are bound to its centre. The other has no outer waters. The continuum has no hydrogen bonds, and hydrates small or highly charged ions too weakly, so without outer waters a reaction that neutralises charge is often too favourable by many powers of ten.", "structures": "The learned potential OrbMol-v2, with a cheap continuum and corrections from DFT, searched the number of bound waters, the donors, the protons' places, the shape and the conformation. The lowest forms were then relaxed in B3LYP-D4 by PySCF, in C-PCM water with SMD's radii, with def2-SVP on H to F, def2-TZVP on heavier atoms (less the main groups' f functions), and diffuse functions on N, chalcogens and halogens. They were ranked by their free energy in ωB97M-V, the main method, less 8 kJ/mol for each bound water, which is our estimate of its gain from outer waters. The lowest was given outer waters, as were any close second and any likely form with one or two more bound waters, which may last only among outer ones. The lowest of those was then taken, by that method and the potential's vibrations, or by DFT's own where those were in doubt. It's used in every method. The model with no outer waters uses the form from which that cluster was begun, which needn't be its own lowest. Except under its clusters, a species is described below as it is with no outer waters.", "outer_waters": "The learned potential searched about 250 arrangements of the outer waters on that form, and B3LYP-D4 relaxed the whole of the likeliest cluster in which the solute keeps its protons and ligands. Its vibrations are from one-sided differences of DFT's forces, less the potential's estimate of their anharmonic error. A solute X has the chemical potential of X(H₂O)₁₂, less that of (H₂O)₁₂ at a twelfth of the liquid's concentration. One minimum so stands for the liquid's many arrangements. Bound waters may come off as it relaxes, which leaves more than 12 outer ones, and those further ones are subtracted at water's own chemical potential. The solute's conformation isn't searched again among the waters, so it may keep an inner hydrogen bond that they would really open. A free ligand, or an ion with only water's ligands, usually has the mean of two or three independent searches. Any CCSD(T) value with outer waters is ωB97M-V's, plus what CCSD(T) changes in the reaction without them, in which each proton is for this counted as H₃O⁺ less H₂O. There is none if a species has another form among the waters.", "free_energies": "All methods share the terms for nuclear motion: a rigid rotor with B3LYP-D4's unscaled harmonic vibrations, from differences of its forces, with Grimme's free-rotor entropy for modes under about 100 cm⁻¹. Small imaginary wavenumbers, which waters' nearly free turns often give, count as real. The terms include the spin's multiplicity and the symmetry number, which for a complex and its clusters is that of its donors on the nearest ideal polyhedron, halved if it's chiral and its ligand isn't. A linear complex has the whole molecule's, if that is larger. Other forms, conformers and orbital degeneracy aren't counted. Solutes are at 1 mol/L, and water is the pure liquid.", "energies": "Final energies are single points by PySCF, in the def2-TZVPD basis with density fitting, in SMD's continuum of water at 25 °C, with SMD18's radii for Br and I and at least 2 Å for each metal. Elements past Kr have def2's scalar-relativistic core potentials, and there is no other relativity, no spin–orbit coupling and no counterpoise correction. The second continuum is C-PCM, with 1.2 times the van der Waals radii (1.32 Å for H, and at least 2.4 Å for metals) and no surface tensions. The values in a vacuum are on the same structures. There most ions with two or more negative charges don't bind their last electrons, which only the basis holds in. Open shells are unrestricted. Several fillings of the centre's open shell were tried where its levels lie close.", "water": "With outer waters, a water molecule's chemical potential is the step from (H₂O)₁₂ to (H₂O)₁₃, by the means of about 16 searches of each. Without them, it's that of one molecule in the continuum, at 55.34 mol/L.", "properties": "Charges, spins and Wiberg's bond orders are of ωB97M-V's orbitals in SMD, in intrinsic atomic orbitals that are built on the free atoms' Hartree–Fock orbitals. The frontier levels are that calculation's too, where the lowest empty one is often a diffuse state, and the dipole is about the centre of mass.", "tests": "Of 464 species that were searched again with twice the starts, 13 came out over 14 kJ/mol lower with outer waters, which is 2.5 powers of ten in a constant, and 13 as much higher. The largest fall was 25 kJ/mol. Of 925 searches of outer waters on ions that had several, 1 ended over 25 kJ/mol above their middle one, or the lower of two. Such a stray is left out, but wouldn't be noticed in a complex with a ligand, which nearly always has only one. In 189 reactions with no outer waters, ωB97M-V/def2-QZVPPD was 2.9 kJ/mol from the main method on average (4.2% of their free energies' mean size). In 189 reactions with no outer waters, ωB97M-V by Psi4 was 0.9 kJ/mol from the main method on average (1.3% of their free energies' mean size).", "runs": "The runs below include those on rival forms, whose warnings needn't apply to the forms that are used."}, "doubts": ["Some of these results are doubtful; see the notes after them."], "results": [{"model": "with 12 outer waters", "equation": "[Mn(C₂H₃O₂)(H₂O)₄]⁺ + C₂H₃O₂⁻ ⇌ [Mn(C₂H₃O₂)₂(H₂O)₃] + H₂O", "known_error": "Against 553 binding constants that were measured, or follow from measured constants, ωB97M-V's values with 12 outer waters were 2.5 powers of ten off on average (50% of their mean size), with a mean error of +1.8. The other methods' average misses were: PBE0-D3(BJ) 3.3, r²SCAN-D4 2.9, CCSD(T) 2.5 (on 131). Between like-charged cases that differ only in the ion or the ligand, the 2741 changes were off by 67% of their measured mean size, and 92% of the 1754 of a power of ten or more had the right sign. Within one oxidation state, the 2708 changes were off by 67% of their measured mean size, and 92% of the 1736 of a power of ten or more had the right sign. The check of ωB97M-V, whose marks were 2 powers of ten, 50% and 85%, was missed. For the 270 with a ligand that we class, like this one, as binding by one donor, the mean error was +0.3, with a standard deviation of 1.9. For the 47 with this case's charges, the mean error was +0.0, with a standard deviation of 2.1. For the 22 with this ion, the mean error was +1.9, with a standard deviation of 3.3. For the 17 with this ligand, the mean error was +0.6, with a standard deviation of 1.3.", "scatter": "Independent searches of one solute's outer waters scatter by about 6 kJ/mol, which here is a standard deviation of about 1.5 in the value.", "log₁₀ K of binding": {"ωB97M-V": 3.0, "PBE0-D3(BJ)": 3.2, "r²SCAN-D4": 2.7}, "agreement": "The 3 methods agree in sign, and span 0.5, or 17% of ωB97M-V's value. They share the structures and the model of the water, whose errors aren't in that spread."}, {"model": "with no outer waters", "equation": "[Mn(C₂H₃O₂)(H₂O)₄]⁺ + C₂H₃O₂⁻ ⇌ [Mn(C₂H₃O₂)₂(H₂O)₃] + H₂O", "known_error": "Against 553 binding constants that were measured, or follow from measured constants, ωB97M-V's values with no outer waters were 9.3 powers of ten off on average (185% of their mean size), with a mean error of +9.3. The other methods' average misses were: PBE0-D3(BJ) 10.0, r²SCAN-D4 10.1, LC-ωPBE-D3(BJ) 10.4, CCSD(T) 9.1 (on 188). Between like-charged cases that differ only in the ion or the ligand, the 2741 changes were off by 121% of their measured mean size, and 93% of the 1754 of a power of ten or more had the right sign. Within one oxidation state, the 2708 changes were off by 120% of their measured mean size, and 93% of the 1736 of a power of ten or more had the right sign. The check of ωB97M-V, whose marks were 2 powers of ten, 50% and 85%, was missed. For the 270 with a ligand that we class, like this one, as binding by one donor, the mean error was +6.9, with a standard deviation of 5.1. For the 47 with this case's charges, the mean error was +7.4, with a standard deviation of 4.2. For the 22 with this ion, the mean error was +7.7, with a standard deviation of 5.3. For the 17 with this ligand, the mean error was +5.8, with a standard deviation of 2.4.", "log₁₀ K of binding": {"ωB97M-V": 5.7, "PBE0-D3(BJ)": 6.1, "r²SCAN-D4": 6.7, "LC-ωPBE-D3(BJ)": 5.6}, "agreement": "The 4 methods agree in sign, and span 1.1, or 19% of ωB97M-V's value. They share the structures and the model of the water, whose errors aren't in that spread.", "in_another_continuum": {"ωB97M-V in C-PCM": 9.8}}], "free_energy's_parts_kJ_per_mol": {"ωB97M-V energy in a vacuum": -536.2, "ωB97M-V SMD solvation": 478.9, "B3LYP-D4 nuclear motion, with spin and symmetry": 24.6, "total with no outer waters": -32.6, "ωB97M-V change to the model with outer waters": 15.5, "total with 12 outer waters": -17.1}, "species": [{"species": "[Mn(C₂H₃O₂)(H₂O)₄]⁺", "spin": "sextet", "spins_tried": ["sextet"], "ωB97M-V_⟨S²⟩": 8.752, "coordination_number": 6, "shape": "distorted octahedral", "opposite_each_other": ["H₂O and H₂O", "H₂O and carboxyl O of C₂H₃O₂", "H₂O and carboxyl O of C₂H₃O₂"], "bonds_to_the_centre": [{"donor": "carboxyl O of C₂H₃O₂", "B3LYP-D4_lengths_Å": [2.223, 2.265], "ωB97M-V_bond_orders": [0.16, 0.15]}, {"donor": "H₂O", "B3LYP-D4_lengths_Å": [2.196, 2.197, 2.22, 2.226], "ωB97M-V_bond_orders": [0.16, 0.15, 0.15, 0.15]}], "ωB97M-V_charges_e": {"Mn": 1.46, "C₂H₃O₂": -0.8, "H₂O, on average": 0.09}, "ωB97M-V_spin_on_the_centre": 4.81, "most_positive_proton": {"on": "O", "ωB97M-V_charge_e": 0.437, "B3LYP-D4_bond_length_Å": 0.971}, "ωB97M-V_levels_eV": {"highest filled": -9.389, "lowest empty": 0.424}, "ωB97M-V_dipole_D": 14.68, "ωB97M-V_SMD_solvation_energy_kJ_per_mol": -366.1, "B3LYP-D4_zero_point_energy_kJ_per_mol": 381.8, "symmetry_number": 2, "searched": {"relaxations by the learned potential": 528, "constitutions ranked by DFT": 39, "forms that DFT began to relax": 11}, "other_forms": [{"form": "[Mn(C₂H₃O₂)(H₂O)₅]⁺", "spin": "sextet", "shape": "octahedral", "donors": {"carboxyl O of C₂H₃O₂": 1, "H₂O": 5}, "free_energy_above_it_with_no_outer_waters_kJ_per_mol": {"ωB97M-V": 2.9, "PBE0-D3(BJ)": 2.6, "r²SCAN-D4": -0.6, "LC-ωPBE-D3(BJ)": 6.9}}, {"form": "[Mn(C₂H₃O₂)(H₂O)₃]⁺", "spin": "sextet", "shape": "trigonal bipyramidal", "donors": {"carboxyl O of C₂H₃O₂": 2, "H₂O": 3}, "free_energy_above_it_with_no_outer_waters_kJ_per_mol": {"ωB97M-V": 16.9, "PBE0-D3(BJ)": 12.5, "r²SCAN-D4": 17.3, "LC-ωPBE-D3(BJ)": 11.4}}], "forms_compared_with_outer_waters": {"about": "Each is from its own search, and as DFT left it. Their free energies are by ωB97M-V and the learned potential's vibrations, and are unsure by about 10 kJ/mol. ", "forms": [{"form": "[Mn(C₂H₃O₂)(H₂O)₄]⁺", "spin": "sextet", "shape": "octahedral", "donors": {"carboxyl O of C₂H₃O₂": 2, "H₂O": 4}, "free_energy_kJ_per_mol": 0}, {"form": "[Mn(C₂H₃O₂)(H₂O)₅]⁺", "spin": "sextet", "shape": "octahedral", "donors": {"carboxyl O of C₂H₃O₂": 1, "H₂O": 5}, "free_energy_kJ_per_mol": 6}]}, "its_clusters_with_outer_waters": [{"hydrogen_bonds_given_to_the_outer_waters": 8, "hydrogen_bonds_taken_from_them": 6, "ωB97M-V_charge_on_them_e": 0.31, "B3LYP-D4_bonds_to_the_centre_Å": {"carboxyl O of C₂H₃O₂": [2.272, 2.328], "H₂O": [2.178, 2.194, 2.196, 2.235]}, "ωB97M-V_chemical_potential_less_that_with_no_outer_waters_kJ_per_mol": -13.1}]}, {"species": "C₂H₃O₂⁻", "spin": "singlet", "ωB97M-V_most_negative_donor's_charge_e": -0.8, "ωB97M-V_levels_eV": {"highest filled": -9.431, "lowest empty": 1.207}, "ωB97M-V_dipole_D": 5.56, "ωB97M-V_SMD_solvation_energy_kJ_per_mol": -301.2, "B3LYP-D4_zero_point_energy_kJ_per_mol": 126.5, "symmetry_number": 1, "searched": {"relaxations by the learned potential": 132, "constitutions ranked by DFT": 1, "forms that DFT began to relax": 1}, "its_clusters_with_outer_waters": [{"hydrogen_bonds_given_to_the_outer_waters": 0, "hydrogen_bonds_taken_from_them": 5, "ωB97M-V_charge_on_them_e": -0.38, "ωB97M-V_chemical_potential_less_that_with_no_outer_waters_kJ_per_mol": -10.3}, {"hydrogen_bonds_given_to_the_outer_waters": 0, "hydrogen_bonds_taken_from_them": 6, "ωB97M-V_charge_on_them_e": -0.39, "ωB97M-V_chemical_potential_less_that_with_no_outer_waters_kJ_per_mol": -15.6}, {"hydrogen_bonds_given_to_the_outer_waters": 0, "hydrogen_bonds_taken_from_them": 5, "ωB97M-V_charge_on_them_e": -0.39, "ωB97M-V_chemical_potential_less_that_with_no_outer_waters_kJ_per_mol": -14.6}]}, {"species": "[Mn(C₂H₃O₂)₂(H₂O)₃]", "spin": "sextet", "spins_tried": ["sextet"], "ωB97M-V_⟨S²⟩": 8.752, "coordination_number": 6, "shape": "distorted octahedral", "opposite_each_other": ["H₂O and H₂O", "H₂O and carboxyl O of C₂H₃O₂", "carboxyl O of C₂H₃O₂ and carboxyl O of C₂H₃O₂"], "bonds_to_the_centre": [{"donor": "carboxyl O of C₂H₃O₂", "B3LYP-D4_lengths_Å": [2.109, 2.263, 2.266], "ωB97M-V_bond_orders": [0.21, 0.15, 0.15]}, {"donor": "H₂O", "B3LYP-D4_lengths_Å": [2.221, 2.23, 2.245], "ωB97M-V_bond_orders": [0.15, 0.14, 0.14]}], "ωB97M-V_charges_e": {"Mn": 1.43, "C₂H₃O₂, on average": -0.78, "H₂O, on average": 0.04}, "ωB97M-V_spin_on_the_centre": 4.8, "most_positive_proton": {"on": "O", "ωB97M-V_charge_e": 0.432, "B3LYP-D4_bond_length_Å": 0.971}, "ωB97M-V_levels_eV": {"highest filled": -8.95, "lowest empty": 0.609}, "ωB97M-V_dipole_D": 11.6, "ωB97M-V_SMD_solvation_energy_kJ_per_mol": -157.5, "B3LYP-D4_zero_point_energy_kJ_per_mol": 452.1, "symmetry_number": 1, "searched": {"relaxations by the learned potential": 220, "constitutions ranked by DFT": 28, "forms that DFT began to relax": 9}, "other_forms": [{"form": "[Mn(C₂H₃O₂)₂(H₂O)₄]", "spin": "sextet", "shape": "octahedral", "donors": {"carboxyl O of C₂H₃O₂": 2, "H₂O": 4}, "free_energy_above_it_with_no_outer_waters_kJ_per_mol": {"ωB97M-V": 5.4, "PBE0-D3(BJ)": 4.8, "r²SCAN-D4": 1.8, "LC-ωPBE-D3(BJ)": 9.2}}, {"form": "[Mn(C₂H₃O₂)₂(H₂O)₂]", "spin": "sextet", "shape": "octahedral", "donors": {"carboxyl O of C₂H₃O₂": 4, "H₂O": 2}, "free_energy_above_it_with_no_outer_waters_kJ_per_mol": {"ωB97M-V": 0.4, "PBE0-D3(BJ)": 2.5, "r²SCAN-D4": 4.6, "LC-ωPBE-D3(BJ)": -1.9}}], "B3LYP-D4_harmonic_wavenumbers_cm⁻¹": "19 32 40 46 48 56 61 70 83 85 89 107 110 126 132 146 184 228 255 272 280 288 319 326 386 463 478 482 507 555 618 620 658 682 910 955 980 1016 1023 1045 1049 1341 1347 1399 1404 1425 1427 1446 1484 1524 1544 1571 1575 1598 3032 3043 3044 3123 3127 3160 3164 3753 3756 3805 3830 3833", "B3LYP-D4_atoms_Å": "Mn 0.000 0.000 0.000; O -1.485 -1.608 -0.588; C -2.232 -1.311 0.396; C -3.528 -2.044 0.621; O -1.893 -0.371 1.183; H -4.354 -1.400 0.276; H -3.681 -2.231 1.694; H -3.558 -2.987 0.060; O 1.417 -0.106 -1.559; C 2.560 -0.676 -1.617; C 3.343 -0.494 -2.898; O 3.048 -1.358 -0.678; H 2.731 -0.824 -3.753; H 4.287 -1.052 -2.879; H 3.552 0.578 -3.043; O -1.096 1.553 -1.195; O 1.243 -1.377 1.223; O 0.752 1.669 1.273; H -1.791 2.047 -0.731; H -0.554 2.226 -1.636; H 1.572 -1.028 2.065; H 2.038 -1.440 0.609; H 1.661 1.586 1.606; H 0.699 2.560 0.889", "forms_compared_with_outer_waters": {"about": "Each is from its own search, and as DFT left it. Their free energies are by ωB97M-V and the learned potential's vibrations, and are unsure by about 10 kJ/mol. ", "forms": [{"form": "[Mn(C₂H₃O₂)₂(H₂O)₃]", "spin": "sextet", "shape": "octahedral", "donors": {"carboxyl O of C₂H₃O₂": 3, "H₂O": 3}, "free_energy_kJ_per_mol": 0}, {"form": "[Mn(C₂H₃O₂)₂(H₂O)₄]", "spin": "sextet", "shape": "octahedral", "donors": {"carboxyl O of C₂H₃O₂": 2, "H₂O": 4}, "free_energy_kJ_per_mol": 11}]}, "its_clusters_with_outer_waters": [{"hydrogen_bonds_given_to_the_outer_waters": 5, "hydrogen_bonds_taken_from_them": 6, "ωB97M-V_charge_on_them_e": -0.02, "B3LYP-D4_bonds_to_the_centre_Å": {"carboxyl O of C₂H₃O₂": [2.141, 2.245, 2.361], "H₂O": [2.17, 2.183, 2.254]}, "ωB97M-V_chemical_potential_less_that_with_no_outer_waters_kJ_per_mol": -20.1}], "the_first_cluster's_B3LYP-D4_atoms_Å": "Mn 0.000 0.000 0.000; O -1.256 -1.962 -0.384; C -1.937 -1.718 0.651; C -2.979 -2.672 1.156; O -1.716 -0.635 1.300; H -3.917 -2.130 1.347; H -2.636 -3.082 2.119; H -3.151 -3.493 0.449; O 1.336 -0.113 -1.669; C 2.365 -0.841 -1.880; C 3.013 -0.736 -3.239; O 2.850 -1.613 -1.009; H 2.249 -0.822 -4.026; H 3.787 -1.500 -3.376; H 3.468 0.263 -3.334; O -1.378 1.225 -1.169; O 1.380 -1.338 1.178; O 0.837 1.658 1.122; H -1.935 1.880 -0.672; H -0.913 1.701 -1.894; H 1.765 -0.844 1.933; H 2.084 -1.484 0.487; H 1.153 1.367 2.008; H 0.314 2.494 1.254; O -0.895 -0.612 3.931; H -0.897 -1.563 4.204; H -1.214 -0.633 3.000; O -2.870 2.870 0.378; H -3.615 3.389 -0.003; H -3.257 2.263 1.062; O -2.733 1.234 4.804; H -2.246 2.047 5.007; H -2.036 0.562 4.602; O 0.370 1.944 -3.178; H 0.912 2.731 -3.018; H 0.857 1.203 -2.743; O 0.559 -3.809 2.141; H 0.860 -2.922 1.838; H 0.187 -4.211 1.323; O 2.319 -4.323 -1.414; H 2.579 -3.385 -1.272; H 2.936 -4.835 -0.870; O -4.905 4.373 -0.747; H -5.331 3.891 -1.474; H -5.626 4.554 -0.123; O -0.283 -4.580 -0.417; H -0.678 -3.689 -0.534; H 0.621 -4.506 -0.802; O -3.721 1.039 2.189; H -3.443 1.217 3.117; H -3.077 0.362 1.883; O -0.595 3.927 1.366; H -0.735 4.202 2.285; H -1.485 3.630 1.042; O -0.902 -3.318 4.368; H -0.374 -3.643 5.112; H -0.387 -3.565 3.555; O 1.597 0.301 3.375; H 0.725 -0.031 3.718; H 2.149 0.495 4.147"}], "notes_on_the_results": {"doubts": ["[Mn(C₂H₃O₂)(H₂O)₄]⁺: In a cluster with outer waters: It has an imaginary wavenumber of 112i cm⁻¹, which was counted as real, so it may not be a minimum.", "[Mn(C₂H₃O₂)₂(H₂O)₃]: In a cluster with outer waters: It has an imaginary wavenumber of 122i cm⁻¹, which was counted as real, so it may not be a minimum."]}, "run_times": ["a search by a learned potential (OrbMol-v2, with a cheap continuum), with single points by B3LYP-D4 in C-PCM water in PySCF, 3 runs (3 to 26 atoms): 18 to 535 s each on 8 vCPUs (AMD EPYC, Intel Xeon).", "relaxation of the likeliest forms by B3LYP-D4 in C-PCM water, in PySCF, 2 runs (21 to 23 atoms): 491 to 931 s each on 8 vCPUs (AMD EPYC).", "a search by a learned potential (OrbMol-v2, with a cheap continuum), with single points and forces by B3LYP-D4 in C-PCM water in PySCF, 2 runs (23 to 26 atoms): 524 to 569 s each on 8 vCPUs (AMD EPYC, Intel Xeon).", "relaxation of the likeliest forms by B3LYP-D4 in C-PCM water, in PySCF, 2 runs (26 to 27 atoms): 458 to 1,703 s each on 16 vCPUs (AMD EPYC, Intel Xeon).", "relaxation of the likeliest forms by B3LYP-D4 in C-PCM water, in PySCF, 2 runs (3 to 7 atoms): 17 to 29 s each on 4 vCPUs (AMD EPYC).", "vibrations by B3LYP-D4 in C-PCM water, in PySCF, 2 runs (3 to 7 atoms): 5 to 31 s each on 4 vCPUs (AMD EPYC).", "def2-TZVPD single points in PySCF, in four functionals in SMD water, and in ωB97M-V also in C-PCM and a vacuum, 11 runs (3 to 26 atoms): 11 to 1,533 s each on 4 vCPUs (AMD EPYC, Intel Xeon).", "vibrations by B3LYP-D4 in C-PCM water, in PySCF, 7 runs (17 to 27 atoms): 214 to 1,999 s each on 16 vCPUs (AMD EPYC, Intel Xeon).", "a search of outer waters by a learned potential (OrbMol-v2, with a cheap continuum), 7 runs (43 to 63 atoms): 577 to 1,387 s each on 32 vCPUs (AMD EPYC, Intel Xeon).", "relaxation with outer waters by B3LYP-D4 in C-PCM water, in PySCF, 3 runs (59 to 63 atoms): 794 to 1,694 s each on 32 vCPUs (AMD EPYC, Intel Xeon).", "def2-TZVPD single points in PySCF, in three functionals in SMD water, 4 runs (56 to 63 atoms): 1,223 to 1,507 s each on 32 vCPUs (AMD EPYC).", "relaxation with outer waters by B3LYP-D4 in C-PCM water, in PySCF, 4 runs (43 to 56 atoms): 378 to 1,965 s each on 16 vCPUs (AMD EPYC).", "vibrations with outer waters by B3LYP-D4 in C-PCM water, in PySCF, 11 runs (43 to 60 atoms): 1,061 to 2,579 s each on 32 vCPUs (AMD EPYC, Intel Xeon).", "def2-TZVPD single points in PySCF, in three functionals in SMD water, 3 runs (43 atoms): 897 to 1,159 s each on 8 vCPUs (AMD EPYC).", "a search by a learned potential (OrbMol-v2, with a cheap continuum), with single points and forces by B3LYP-D4 in C-PCM water in PySCF (27 atoms): 667 s on 16 vCPUs (AMD EPYC).", "def2-TZVPD single points in PySCF, in four functionals in SMD water, and in ωB97M-V also in C-PCM and a vacuum, 2 runs (27 atoms): 899 to 937 s each on 8 vCPUs (AMD EPYC, Intel Xeon)."]}